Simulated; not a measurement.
{"formula": "Sr2Au15Sb2", "space_group": "R-3m", "property": "optical response and colour of a metal", "method": {"name": "r²SCAN", "program": "dft", "known_error": "In our tests on 21 metals, its reflectance near 633 nm missed the measured one by 4 percentage points in the median, but by 19 to 28 in copper, TiN and AuAl₂, and in an earlier test by 38 in VN."}, "notes": ["The spectrum is that of independent particles, without local fields or spin–orbit coupling. The free electrons' damping isn't calculated, but taken as 0.1 eV. The transitions between bands are smeared by 0.1 eV, and their lifetimes, which would smooth peaks and dips, are left out.", "A reflectance is a flat surface's at normal incidence, and the colour is that of its mirror reflection in daylight. They and ε are means over polarisations. The film is free-standing and has that mean ε, and the sunlight is AM1.5G. The sphere is far smaller than the wavelength, and a value for a range is a mean over photon energy.", "r²SCAN puts the filled d bands of Au too high, so any transitions from them begin too low, in a true metal by some tenths of an eV.", "The lowest plasmon is taken as the first energy at which ε₁ rises through zero with an ε₂ under 2, or under 5 if that zero is sharp."], "values": {"unscreened_plasma_energy_of_free_electrons_eV": 3.94, "least_unscreened_plasma_energy_over_polarisations_eV": 3.29, "polarisation_of_plasmon_and_onset": "along c", "lowest_plasmon_eV": null, "interband_onset_eV": null, "reflectance_percent": {"450 nm": 54, "550 nm": 60, "633 nm": 65, "650 nm": 66}, "permittivity_at_633_nm": {"ε1": -9.1, "ε2": 15}, "interband_ε2": {"0.5 eV": 101, "0.75 eV": 59, "1 eV": 46, "1.25 eV": 31, "1.5 eV": 24, "2 eV": 15, "3 eV": 8.6, "5 eV": 5.4}, "plasmonic_quality_−ε1/ε2_at_633_nm": 0.6, "colour_CIELAB": {"L*": 82, "a*": 1, "b*": 6, "C*": 7}, "sunlight_absorbed_by_an_opaque_piece_percent": 33, "daylight_through_a_10_nm_film_percent": 31, "width_of_hyperbolic_range_eV": 0.0, "absorption_of_a_small_sphere_in_water_um2_per_um3": {"400 to 700 nm": 23, "700 to 1350 nm": 4.1}, "mean_interband_ε2_from_800_to_2500_nm": 47}, "structure": {"cell": {"a": 9.901, "c": 13.902}, "sites": [["Sr", "6c", 0, 0, 0.3513], ["Au", "9d", 0.5, 0, 0.5], ["Au", "18f", 0.3343, 0, 0], ["Au", "18h", 0.1628, 0.8372, 0.4996], ["Sb", "6c", 0, 0, 0.1032]], "relaxed_in": "r²SCAN", "starting_structure": "a calculated one from the Alexandria database"}, "ground_state": {"method": "r²SCAN", "program": "dft", "energy_above_hull_meV_per_atom": 39, "magnetic_order": "none"}, "notes_on_the_results": {"notes": ["The free electrons' plasma energy is 3.94 eV (3.3 across c and 5.0 along c). The plasmon is given for light polarised along c, where the crystal conducts best. That polarisation's ε₁ first rises through zero at 5.28 eV, but with an ε₂ of 4.9 that is too damped to count as a plasmon. With such a loss a zero counts only if its width is under a fifth of its energy, and this one's width is more than that energy. That polarisation has no plasmon up to 22 eV.", "For light polarised along c, the ε₂ of the transitions between bands is already over 1 at 0.3 eV, the lowest energy that is looked at, so no onset is given.", "At 633 nm, depending on the polarisation, it reflects 62% across c and 71% along c, a contrast of 9 points.", "The absorption of a small sphere of it in water has no strong, clear peak between 0.5 and 5 eV, but rises to 82 μm² per μm³ by 5 eV. The sphere's plasmon needs ε₁ near −3.5 and a small ε₂.", "From 6.04 eV to 6.80 eV, ε₁ is negative for one polarisation and positive for another, and that is the widest of several such stretches. But to count as hyperbolic it has to be larger in size than ε₂ in both, and no such range is 0.05 eV wide. Within that stretch it comes nearest at 6.32 eV, where ε is −0.34 + 3.8i across c and 0.35 + 3.9i along c."]}, "run_times": {"this_property": ["r²SCAN single point with independent-particle optics (19 atoms, 175 k-points, 292 bands, k·p interpolation between the k-points): 1.7 min on 16 vCPUs (Intel Xeon)."]}}